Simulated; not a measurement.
{"property": "capture of carriers at a defect's level", "host": "monoclinic HfO₂", "formula": "HfO2", "space_group": "P2_1/c", "defect": "C on a site of O next to Ca on a site of Hf", "symbol": "C_O–Ca_Hf", "level": "(-2/-3)", "lies_on": "site 2 of O's 2 kinds (3 Hf at a mean 2.08 Å in the crystal)", "method": "Every value is calculated by DFT, and not measured, in our plane-wave PAW DFT code. Each is under its method's name: the screened hybrid HSE06; DD-r²SCAN, which is r²SCAN with a share of 1/ε∞ = 0.22 of unscreened exact exchange; the middle-range hybrid HISS; or plain r²SCAN, whose gap is too narrow. The cell has 144 sites, on r²SCAN's lattice, with one mean-value k-point and smooth cutoffs centred on 510 eV (HSE06 and HISS) and 540 eV (DD-r²SCAN and r²SCAN). Each charge's start came from a search of many sites, shapes and spins in r²SCAN and HSE06, on an earlier build. HSE06 relaxed those starts. To find two states that a downhill path joins, one charge's structure is then given the other charge and relaxed. Each method relaxed both states at those spins, and followed each along the line through the minima, with closed shells kept unpolarised. Lower electronic states were searched for at both minima's structures, and not at the other points. The points take a looser SCF tolerance than the default, which moved a test's energy by under 0.2 meV. Where the carrier leaves its orbital on the defect, the difference of the two curves is extended as a straight line. Levels have Kumagai and Oba's correction (Phys. Rev. B 89, 195205), and count from that method's own band edges. The ions beyond the cell are added, as a second vibration that a point charge displaces, to the relaxation energies, Huang–Rhys factors, light, barriers and cross-sections. Cross-sections follow Alkauskas, Yan and Van de Walle (Phys. Rev. B 90, 075202), on each method's anharmonic curves. All take HSE06's electron–phonon coupling with the bands within 26 meV of the edge, uncorrected for the cell's charge, and a point charge's Sommerfeld factor at HSE06's harmonic mean mass. That analysis is by our own code. There is no spin–orbit coupling, dispersion term, vibrational entropy or narrowing of the gap by vibrations.", "lab_check": {"result": "This kind missed most of the marks that were set before it was compared with measurements. Only its levels passed. The figures are HSE06's, mostly for Si, Ge and GaN, and no gate oxide or silicon nitride was checked.", "levels": "Passed in HSE06 and DD-r²SCAN, and missed in the other two. 55 of 57 were found, and missed by 0.13 eV on average (10% of the gap), and by up to 0.67. DD-r²SCAN's missed by 0.13, HISS's by 0.18 and r²SCAN's by 0.28. Differences within a host missed by 0.14 eV, which is 90% of their mean size, though those over 0.2 eV had the right sign in 93% of pairs. The only three in oxides (Ga₂O₃ and ZnO) were all about 0.4 eV too shallow (34 to 71% of their depth). HSE06's gaps of GaN and AlN are 8% too narrow, and the other hybrids' 5 to 16% too wide. Oxides' gaps may be further off.", "relaxation_energies": "Missed. 20 were too large by 0.17 eV on average (53% of the measured mean), as an offset and not a factor, and the other hybrids' were larger still. In GaN about 0.07 eV of that comes from how the measured ones are defined. Changes within a host were good to 28%, and those over 0.1 eV had the right sign in 96% of pairs. Ten phonon energies were 37% too low, largely as they leave out the ions beyond the cell.", "light": "Missed. All 16 energies were too low, by 0.45 eV on average (17%; DD-r²SCAN's missed by 12% and HISS's by 11%) and by up to 1.3 in ZnO, though changes over 0.2 eV within a host all had the right sign. Ten widths in GaN were within 11% on average, but their order was unreliable.", "cross_sections": "Missed badly. 30 of 44 got a value. The 16 that release under three times their relaxation energy were off by a median factor of 10, and by up to 10⁵. The other 14 were off by a median factor of about 6,000, and by up to 10¹⁰ or more, nearly all too low, as were all 7 at attractive centres.", "barriers": "Missed. The cross-sections' own had a value for only 11, which missed by 0.02 eV on average, or as much as their size. Of the 16 classical barriers on the curves, 8 were under 0.1 eV, and the rest were 0.12 to 2.3 eV. So a high barrier or a small cross-section here doesn't show that the real capture is slow."}, "known_error": "A random sample, of 69 levels of 25 defects, was repeated in HSE06 in a cell about twice as large, at one k-point. In gaps over 2 eV the levels moved by 0.3% of the gap on average, the relaxation energies by 1.5% of their mean and the barriers by 5% of theirs. In narrower gaps those were 1.3%, 7% and 27%, the last mostly in a few cases. Cross-sections typically moved under twofold, but at worst by over 10⁵ (in Ge). By the later, fuller set of those repeats, about one in nine distances between the minima, and one in seven Huang–Rhys factors, moved by 10% or more. Searching 26 crossings in all coordinates changed their barriers by about 20% of their mean, and lowered 5 by over 0.1 eV. In a small cell, VASP's HSE06 repeated 172 sums of the two relaxation energies to 0.3% of their mean in the wider gaps, and to 0.5% in the narrower. In one more it ended in another electronic state, and was 55% higher. A barrier that rests on an extended curve is rough. Searching 61 defects again, with three times the random moves, found a lower state at 7 of their 183 stable charges (4%).", "definitions": "Q is the mass-weighted distance along the straight line from the higher charge's minimum (x = 0) to the lower's (x = 1). A charge's relaxation energy is its energy at the other's structure above its own minimum. Its phonon energy is from the cell's curvature along Q about that minimum, and its Huang–Rhys factor counts the phonons in its relaxation. A barrier on the curves is the least classical energy at which the two states meet, with the carrier at its band's edge. Tunnelling or a crossing off the line can make a real activation energy far lower, and a repulsive centre's field adds to it. Marcus's is (released − λ)²/4λ, for the mean relaxation energy λ, where the two are within twofold. A capture is inverted if it releases more than the final charge's relaxation energy. Light's energies are vertical ones, between the level and that band's edge. They're given where they lie in the gap and both charges keep the carrier on the defect, and don't show that it glows. A width is at half height, for a Gaussian. It takes one vibration along the line for all those in the cell, and so is narrower than they would give wherever soft and stiff ones both take part. A cross-section is for direct capture by many phonons alone, into one final structure, and is the coefficient over √(3kT/m), with the density-of-states mass. It leaves out capture through excited or hydrogen-like states, other vibrations, Auger capture and light, so a real one can be far larger. The carrier is taken to be in its band, though many oxides trap holes by themselves. A host's atom between the sites, with an empty site beside it, has sometimes just swung aside by about 1 Å, with its bonds whole. A small v is a vacancy.", "notes_with_values_in_HSE06_unless_they_name_another_method": ["In this host HSE06 traps a hole with no defect, about 0.11 eV from its band's edge. So a defect binds one only by as much as its level is deeper than that.", "Some of these results are doubtful; see the notes after them."], "band_gap_eV": {"HSE06": 5.72, "DD-r²SCAN": 6.58, "HISS": 6.58, "r²SCAN": 4.59}, "level_above_valence_band_eV": {"HSE06": 4.22, "DD-r²SCAN": 4.52, "HISS": 4.81, "r²SCAN": 3.25}, "distance_between_the_minima_u½Å": {"HSE06": 4.79, "DD-r²SCAN": 4.82, "HISS": 4.81, "r²SCAN": 4.8}, "longest_move_of_an_atom_Å": {"HSE06": 0.64, "DD-r²SCAN": 0.61, "HISS": 0.62, "r²SCAN": 0.62}, "part_of_each_relaxation_energy_from_ions_beyond_the_cell_eV": 0.28, "states": [{"charge": -2, "net_spin_μB": 0, "structure_in_HSE06": "One Ca lies on a 7-fold site of Hf, with 6 O at 2.18 to 2.37 Å. One C lies between the sites, with 1 O at 1.57 Å and 3 Hf at 2.16 to 2.36 Å. A 3-fold site of O is empty, 2.20 Å from the Ca and 1.28 Å from the C. Those two atoms are 3.25 Å apart.", "relaxation_energy_eV": {"HSE06": 1.86, "DD-r²SCAN": 1.83, "HISS": 1.88, "r²SCAN": 1.66}, "phonon_energy_meV": {"HSE06": 50, "DD-r²SCAN": 48, "HISS": 51, "r²SCAN": 45}, "Huang_Rhys_factor": {"HSE06": 35.0, "DD-r²SCAN": 36.0, "HISS": 35.0, "r²SCAN": 34.0}}, {"charge": -3, "net_spin_μB": 1, "structure_in_HSE06": "One Ca lies on a 7-fold site of Hf, with 6 O at 2.19 to 2.41 Å and 1 C at 2.68 Å. One C lies 0.86 Å from a 3-fold site of O, with 3 Hf at 2.11 to 2.71 Å, 2 O at 2.59 to 2.72 Å and 1 Ca at 2.68 Å. Those two atoms are 2.68 Å apart.", "relaxation_is_a_rough_one_from_an_extended_curve_in": "HSE06, DD-r²SCAN, HISS and r²SCAN", "relaxation_energy_eV": {"HSE06": 2.95, "DD-r²SCAN": 2.97, "HISS": 3.28, "r²SCAN": 2.82}, "phonon_energy_meV": {"HSE06": 32, "DD-r²SCAN": 32, "HISS": 33, "r²SCAN": 31}, "Huang_Rhys_factor": {"HSE06": 87.0, "DD-r²SCAN": 86.0, "HISS": 93.0, "r²SCAN": 85.0}}], "electron_capture": {"reaction": "C_O–Ca_Hf(-2) + e⁻ → C_O–Ca_Hf(-3)", "centre": "repulsive", "energy_released_eV": {"HSE06": 1.5, "DD-r²SCAN": 2.06, "HISS": 1.76, "r²SCAN": 1.33}, "barrier_rests_on_an_extended_curve_in": "HSE06, HISS and r²SCAN", "Marcus's_barrier_eV": {"HSE06": 0.09, "DD-r²SCAN": 0.01, "HISS": 0.06, "r²SCAN": 0.09}, "absorbed_light_that_frees_the_carrier_eV": {"HSE06": 3.35, "DD-r²SCAN": 3.89, "HISS": 3.64, "r²SCAN": 3.0}, "direct_multiphonon_cross_section_at_300_K_cm²": {"HSE06": 4.7e-23, "DD-r²SCAN": 5e-21, "HISS": 6.9e-23, "r²SCAN": 3.9e-23}, "its_range_among_the_hybrids_in_decades": 2.0, "in_HSE06": {"coupling_eV_per_u½Å": 0.0073, "coupling_taken_at": "C_O–Ca_Hf(-3)", "Sommerfeld_factor_at_300_K": 0.00016, "coefficient_at_300_K_cm³_per_s": 4.4e-16, "cross_section_cm²": {"150 K": "under 1e-24", "450 K": 1.7e-21}, "its_activation_energy_near_300_K_eV": 0.26}}, "hole_capture": {"reaction": "C_O–Ca_Hf(-3) + h⁺ → C_O–Ca_Hf(-2)", "centre": "attractive", "energy_released_eV": {"HSE06": 4.22, "DD-r²SCAN": 4.52, "HISS": 4.81, "r²SCAN": 3.25}, "barrier_on_the_curves_eV": {"HSE06": "not found, as the level stops moving", "DD-r²SCAN": "not found, as the level stops moving", "HISS": "not found, as the level stops moving", "r²SCAN": "not found, as the level stops moving"}, "Marcus's_barrier_eV": {"HSE06": 0.34, "DD-r²SCAN": 0.47, "HISS": 0.48, "r²SCAN": 0.11}, "emitted_light_eV": {"HSE06": 2.37, "DD-r²SCAN": 2.69, "HISS": 2.93, "r²SCAN": 1.59}, "its_width_at_0_K_eV": {"HSE06": 0.45, "DD-r²SCAN": 0.44, "HISS": 0.45, "r²SCAN": 0.43}, "no_cross_section": "The curves give none."}, "agreement_between_methods": {"the_level_lies": {"in the gap's upper half": "HSE06, DD-r²SCAN, HISS and r²SCAN"}, "the_electron's_capture_is": {"not inverted": "HSE06, DD-r²SCAN, HISS and r²SCAN"}, "the_hole's_capture_is": {"inverted": "HSE06, DD-r²SCAN, HISS and r²SCAN"}, "range_of_λ_among_the_hybrids_as_percent_of_its_mean": 7}, "atoms_in_HSE06": {"orbital_that_takes_the_carrier": "By Löwdin's projections at x = 0.5 and one k-point, which can make like atoms differ, it has 51% on C1 (mostly p), 14% on Hf1 (mostly d) and 13% on O1 (mostly p), and 1% on the half of the atoms that is furthest from the defect.", "bonds_and_near_distances_that_change_most_Å_from_-2_to_-3": ["O1–C1 1.567 → 2.593", "Ca1–C1 3.248 → 2.681", "Hf3–C1 2.361 → 2.713", "Hf1–C1 2.238 → 2.108", "Hf4–O12 2.087 → 2.179", "O11–Hf3 2.317 → 2.408"], "columns": "atom | place at x = 0, in Å from the defect's middle | move to x = 1, in Å | moments at x = 0 and 1, in μB | Bader charges likewise", "nearest_atoms": ["Ca1 | -0.43 0.40 -1.70 | 0.02 -0.03 0.06 | 0.00 0.04 | 1.58 1.57", "C1 | 0.09 -0.09 1.47 | -0.03 0.10 -0.49 | 0.00 0.58 | -1.06 -1.57", "O1 | 0.06 -1.10 2.66 | -0.31 -0.38 0.41 | 0.00 0.05 | -1.23 -1.35", "Hf1 | 2.00 0.77 0.66 | -0.01 0.01 -0.08 | 0.00 0.08 | 2.63 2.57", "Hf2 | -0.97 -1.89 0.94 | 0.04 0.05 0.05 | 0.00 0.07 | 2.57 2.57", "O2 | 1.46 1.38 -1.21 | 0.04 0.02 -0.10 | 0.00 0.01 | -1.36 -1.36", "O3 | 0.77 -1.32 -2.36 | 0.01 0.01 -0.03 | 0.00 0.00 | -1.36 -1.36", "O4 | -1.14 1.90 -3.19 | 0.01 -0.01 0.01 | 0.00 0.00 | -1.40 -1.40", "O5 | -2.02 -0.86 -0.60 | -0.08 -0.02 0.00 | 0.00 0.02 | -1.42 -1.41", "O6 | -1.56 1.99 -0.43 | -0.02 0.01 -0.01 | 0.00 0.02 | -1.40 -1.40", "Hf3 | -1.20 0.40 3.38 | 0.05 -0.10 0.00 | 0.00 0.00 | 2.67 2.71", "O7 | -1.61 -0.77 -3.39 | 0.00 0.00 0.00 | 0.00 0.00 | -1.41 -1.41", "O8 | 0.97 2.49 1.17 | 0.07 0.07 -0.02 | 0.00 0.01 | -1.35 -1.36", "O9 | -2.53 -0.76 1.99 | -0.01 0.01 -0.01 | 0.00 0.00 | -1.41 -1.41", "Hf4 | 1.72 -2.30 3.08 | -0.12 0.03 0.03 | 0.00 0.01 | 2.76 2.76", "O10 | 0.42 -3.69 3.83 | 0.09 -0.19 -0.04 | 0.00 0.00 | -1.37 -1.36", "O11 | -2.35 1.89 4.74 | 0.00 0.01 0.00 | 0.00 0.00 | -1.41 -1.41", "O12 | 3.23 -3.38 2.13 | -0.03 0.01 0.00 | 0.00 0.00 | -1.41 -1.42"]}, "curves_in_HSE06": {"columns": "x | Q in u½Å | the cell's energy in eV above its own minimum, of C_O–Ca_Hf(-2) | of C_O–Ca_Hf(-3). Brackets mark a point that the curve leaves out, as one charge's electrons are changing their state there or before it, and a dash one that wasn't obtained.", "points": ["-0.43 | -2.04 | 2.680 | (4.668)", "-0.35 | -1.66 | 1.464 | (3.453)", "-0.25 | -1.21 | 0.628 | (2.619)", "-0.19 | -0.93 | 0.327 | (2.319)", "0.00 | 0.00 | 0.000 | (1.994)", "0.17 | 0.80 | 0.119 | (1.845)", "0.33 | 1.60 | 0.364 | 1.272", "0.50 | 2.39 | 0.651 | 0.716", "0.67 | 3.19 | 0.946 | 0.314", "0.83 | 3.99 | 1.248 | 0.078", "1.00 | 4.79 | 1.572 | 0.000", "1.22 | 5.86 | 2.091 | 0.139", "1.46 | 7.00 | 2.834 | 0.609", "1.70 | 8.12 | (3.848) | 1.417", "1.93 | 9.23 | (5.231) | 2.623"]}, "host_crystal": {"primitive_cell_Å": ["5.1136 0.0000 -0.0068", "0.0000 5.1816 0.0000", "-0.8647 0.0000 5.2237"], "supercell_matrix": [[-1, 2, -1], [1, 2, 1], [2, -1, -1]], "nearest_image_Å": 12.4, "means_over_directions_in_r²SCAN": {"optical_permittivity": 4.55, "static_permittivity": 17.6, "mean_longitudinal_optical_phonon_meV": 83}, "masses_of_one_band_and_valley_in_HSE06": {"electron": {"density_of_states": 1.6, "harmonic_mean": 1.3}, "hole": {"density_of_states": 3.1, "harmonic_mean": 2.7}}}, "notes_on_the_results": {"notes_with_values_in_HSE06_unless_they_name_another_method": ["In C_O–Ca_Hf(-2), C has left its site.", "C_O–Ca_Hf(-2) is never the lowest charge (a negative U), by at least 0.01 eV: -1 and -3 are equal at 3.77 eV from the valence band's edge, though their lowest states and its own aren't all on one kind of site.", "At the other charge's structure C_O–Ca_Hf(-2) has a lower electronic state than the one whose values are given: by 0.44 eV in HSE06 (net spin 2 μB), 0.70 eV in DD-r²SCAN (net spin 2 μB), 0.62 eV in HISS (net spin 2 μB) and 0.52 eV in r²SCAN (net spin 2 μB).", "This C_O–Ca_Hf(-3) lies 0.46 eV above the lowest that was found at that charge, which lies on site 1 of O's 2 kinds (4 Hf at a mean 2.20 Å in the crystal). The level between the two charges' lowest states, which needs a change of site, is at 3.76 eV from the valence band's edge.", "In the search for starts this pair at -3 lay above its separated parts at every Fermi level, so there it isn't bound, and would last only while they can't move.", "In HSE06, DD-r²SCAN, HISS and r²SCAN the level stops moving along the line before it reaches the valence band. An excited state, which an extended curve may follow, or other motions could still take it there, so this doesn't show that holes are captured slowly.", "In HSE06, HISS and r²SCAN the carrier changes its orbital on the defect between the minima. The curves keep to one orbital, so barriers beyond that change are less sure.", "In HSE06, DD-r²SCAN, HISS and r²SCAN an atom moves by over 0.6 Å, so one straight vibration describes the change only roughly."]}, "run_times": ["HSE06 relaxation and search for lower electronic states in our DFT code, 4 runs (144 atoms): 43 to 278 s each on one H100.", "HSE06 in our DFT code: both charges' relaxations, the points of both curves, and the searches for lower electronic states (144 atoms): 336 s on one H100.", "HSE06 relaxation of the perfect supercell, and band edges in the primitive cell, in our DFT code (144 atoms): 19 s on one H200.", "HSE06 electron–phonon couplings with the band edges in our DFT code (144 atoms): 146 s on one H100.", "DD-r²SCAN in our DFT code: both charges' relaxations, the points of both curves, and the searches for lower electronic states (144 atoms): 403 s on one H100.", "DD-r²SCAN relaxation of the perfect supercell, and band edges in the primitive cell, in our DFT code (144 atoms): 17 s on one H200.", "HISS in our DFT code: both charges' relaxations, the points of both curves, and the searches for lower electronic states (144 atoms): 441 s on one H100.", "HISS relaxation of the perfect supercell, and band edges in the primitive cell, in our DFT code (144 atoms): 49 s on one H200.", "r²SCAN in our DFT code: both charges' relaxations, the points of both curves, and the searches for lower electronic states (144 atoms): 1,638 s on 32 vCPUs (Intel Xeon 6975P-C).", "r²SCAN relaxation of the perfect supercell, and band edges in the primitive cell, in our DFT code (144 atoms): 20 s on 32 vCPUs (AMD EPYC)."]}